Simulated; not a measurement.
{"formula": "Zn2NiTa2O8", "space_group": "C2/c", "property": "relaxed structure and formation energy", "method": {"name": "r²SCAN+U (U = 2.4 eV on Ni)", "program": "dft", "known_error": "On oxides and halides with a U in our tests, it missed measured formation enthalpies by 0.03 eV per atom and volumes by 1% on average. Its competing phases and elements may have used any of our builds. Put on one zero, their energies agreed within 0.13 meV per atom in nine of ten, but about one magnetic run in fifty ended in another state."}, "notes": ["A learned potential took the relaxation's first steps, and DFT finished it. No distortion of lower symmetry was looked for, except any that an order of spins or orbitals brings, so the crystal may be unstable against one.", "The values with spin–orbit coupling rest on a further run, with no atom moved and the spins started along c. All the others leave it out.", "The hull is built from a list of measured and predicted phases of these elements, in the same method. Most of those were relaxed by a learned potential and then loosely by DFT, which in a few left the potential's cell as it was.", "The energies of the metals with a U, and of O₂, F₂ and Cl₂, each have a shift that is fitted to measured formation enthalpies.", "A label such as O1 counts that element's sites, in the structure's order.", "The formation energy is relative to hcp Zn, Ni's fitted energy, bcc Ta and O₂'s fitted energy.", "Our list of phases has no other structure of this formula, so none was compared.", "The relaxed crystal is itself among the listed phases, one from the Materials Project.", "In our tests on oxides of divalent Mn or Ni, the gap in r²SCAN with a U was mostly too narrow, by up to 1.8 eV.", "r²SCAN+U can choose the wrong magnetic order, or give one to a crystal that really has none."], "caution": "Some of these results are doubtful; see the notes after them.", "structure": {"cell": {"a": 18.934, "b": 5.855, "c": 5.199, "beta": 90.23}, "sites": [["Zn", "8f", 0.2194, 0.155, 0.2641], ["Ni", "4e", 0, 0.1402, 0.25], ["Ta", "8f", 0.1134, 0.339, 0.7611], ["O", "8f", 0.058, 0.121, 0.914], ["O", "8f", 0.068, 0.3843, 0.4229], ["O", "8f", 0.1785, 0.3992, 0.06], ["O", "8f", 0.1926, 0.1456, 0.634]], "relaxed_in": "r²SCAN+U (U = 2.4 eV on Ni)", "before_relaxation": {"source": "a calculated one from the Materials Project", "space_group": "C2/c", "cell": {"a": 19.234, "b": 5.916, "c": 5.274, "beta": 90.26}, "sites": [["Zn", "8f", 0.218, 0.154, 0.27], ["Ni", "4e", 0, 0.1388, 0.25], ["Ta", "8f", 0.1133, 0.3426, 0.7667], ["O", "8f", 0.0576, 0.1233, 0.9141], ["O", "8f", 0.0681, 0.3832, 0.4285], ["O", "8f", 0.1765, 0.3979, 0.0677], ["O", "8f", 0.193, 0.149, 0.6413]]}}, "values": {"formation_energy_eV_per_atom": -2.452, "energy_above_hull_meV_per_atom": 9, "band_gap_eV": 3.64, "gap_is_direct": false, "least_direct_gap_eV": 3.89, "density_g_per_cm3": 7.83, "volume_Å3_per_atom": 11.08, "magnetic_order": "ferromagnetic", "kind_of_order_is_decided_in_this_method": false, "net_moment_μB_per_formula_unit": 2.0, "formation_energy_with_spin_orbit_eV_per_atom": -2.45, "band_gap_with_spin_orbit_eV": 3.63, "dimensions_of_bonding": 3, "is_polar": false, "nearest_neighbours_Å": {"Ta–O": 1.84, "Zn–O": 1.94, "Ni–O": 2.06}, "neighbours": {"Zn": "6 O (4 at 1.94 to 2.10 and 2 at 2.59 to 2.61 Å) [ZnO₆ octahedron, uneven bonds, angles 67 to 116°; 1 more O at 3.13 Å]", "Ni": "6 O (2 at 2.06, 2 at 2.07 and 2 at 2.12 Å) [NiO₆ octahedron, angles 84 to 95°]", "Ta": "6 O at 1.84 to 2.23 Å [TaO₆ octahedron, uneven bonds, angles 74 to 103°]", "O1": "1 Ta at 1.84 Å and 2 Ni at 2.06 and 2.07 Å", "O2": "2 Ta at 1.97 and 2.02 Å and 1 Ni at 2.12 Å", "O3": "3 Zn (1 at 1.94, 1 at 2.59 and 1 at 2.61 Å) and 2 Ta at 2.01 and 2.23 Å", "O4": "3 Zn (1 at 1.95, 1 at 1.99 and 1 at 2.10 Å) and 1 Ta at 1.99 Å"}, "shortest_distances_of_other_pairs_Å": {"Zn–Zn": 2.93, "Ni–Ni": 3.07, "Zn–Ta": 3.17, "Ta–Ta": 3.21, "Ni–Ta": 3.53}, "lowest_mixture_of_other_formulas": [{"formula": "NiTa2O6", "space_group": "P4_2/mnm", "share_of_atoms": 0.692, "formation_energy_eV_per_atom": -2.794, "structure_is_from": "the Materials Project"}, {"formula": "ZnO", "space_group": "P6_3mc", "share_of_atoms": 0.308, "formation_energy_eV_per_atom": -1.71, "structure_is_from": "the Materials Project"}], "energy_above_that_mixture_meV_per_atom": 9}, "notes_on_the_results": {"notes": ["Through its 6 O, Zn shares a face with 1 Ta, edges with 6 Zn, and corners with 6 Ta. Through its 6 O, Ni shares edges with 2 Ni, and corners with 8 Ta. Through its 6 O, Ta shares a face with 1 Zn, edges with 2 Ta, and corners with 6 Zn and 4 Ni.", "The magnetic order is undecided, since the lowest states are too close to rank with confidence.", "The gap depends on the order: in r²SCAN+U and on the same k-points, another state, with opposed spins and no net moment, has a gap that is 0.17 eV wider.", "Occupations of the d shells' natural orbitals, out of 1 for each spin, with U = 2.4 eV on Ni: Ni, majority 1.00 × 3, 0.99 × 2 and minority 1.00 × 3, 0.13, 0.12.", "The band gap runs from the top of the valence bands at a point near k = (0.09, 0, −0.31) in the majority spin to the bottom of the conduction bands at Γ in the other. The least direct gap within one spin lies at Γ. Here k is in the reciprocal axes of the conventional cell."]}, "run_times": {"relaxation_and_ground_state": ["The learned potential PET-OMat, first guess at the structure, which DFT may not use (26 atoms): 13 s on 4 vCPUs (AMD EPYC).", "r²SCAN+U single point, 17 runs: from 11 s (26 atoms, 25 k-points, light settings) to 4.0 min (26 atoms, 160 k-points, spin-polarised) on 4 vCPUs, summing to 16 min.", "r²SCAN+U single point, 3 runs (52 atoms, spin-polarised): from 16 s (18 k-points, light settings) to 96 s (80 k-points) on 16 vCPUs (AMD EPYC), summing to 2.2 min.", "r²SCAN+U relaxation (26 atoms, 36 k-points, spin-polarised, 7 steps): 56 s on 4 vCPUs (Intel Xeon Platinum 8375C).", "r²SCAN+U single point with band energies (26 atoms, 160 k-points, bands at 61 k-points, spin-polarised): 4 s on one H100 GPU.", "r²SCAN+U single point with band energies, 2 runs (26 atoms, 160 k-points, spin-polarised): 85 s (bands at 15 k-points) and 87 s (bands at 10 k-points) on 4 vCPUs.", "r²SCAN+U single point with band energies (26 atoms, 25 k-points, bands at 18 k-points, spin-polarised): 10 s on 16 vCPUs (AMD EPYC).", "r²SCAN+U+SOC single point with band energies (26 atoms, 25 k-points, bands at 18 k-points): 2.2 min on 16 vCPUs (AMD EPYC).", "Together these used 2.5 vCPU-hours and 4 s of an H100."]}}